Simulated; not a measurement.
{"formula": "C19H12ClF3O3", "space_group": "P-1", "property": "relaxed structure and formation energy", "method": {"name": "r²SCAN+rVV10", "program": "dft", "known_error": "On molecular and organic crystals with hydrogen in our tests, none with a Hubbard U, it put 14 formation energies 0.1 eV per atom below their measured enthalpies, and made volumes 5% too small, on average. Its competing phases and elements may have used any of our builds. Put on one zero, their energies agreed within 0.13 meV per atom in nine of ten, but about one magnetic run in fifty ended in another state."}, "notes": ["The hull is built from a list of measured and predicted phases of these elements, in the same method. Most of those were relaxed by a learned potential and then loosely by DFT, which in a few left the potential's cell as it was.", "The formation energy leaves out zero-point energy, which matters with so much hydrogen.", "The cohesive energy is relative to free atoms, and not to free molecules.", "An organic compound can lie far above the hull and still keep, since its bonds change only over high barriers.", "The groups are judged by their atoms' distances, and leave out bonds to metals.", "A label such as C1 counts that element's sites, in the structure's order.", "The formation energy is relative to graphite, H₂ molecules, O₂ molecules, Cl₂ molecules and F₂ molecules.", "Our list of phases has no other structure of this formula, so none was compared.", "In a crystal of molecules, the gap in r²SCAN+rVV10 was typically 35 to 45% narrower than by G₀W₀ in our tests."], "structure": {"cell": {"a": 7.941, "b": 9.191, "c": 12.078, "alpha": 89.63, "beta": 112.01, "gamma": 105.02}, "sites": [["C", "2i", 0.0918, 0.2152, 0.233], ["C", "2i", 0.1187, 0.1995, 0.1428], ["C", "2i", 0.1488, 0.6425, 0.3421], ["C", "2i", 0.1518, 0.1779, 0.0346], ["C", "2i", 0.1751, 0.6382, 0.2353], ["C", "2i", 0.1795, 0.7865, 0.5268], ["C", "2i", 0.2009, 0.7804, 0.4093], ["C", "2i", 0.2381, 0.2069, 0.8313], ["C", "2i", 0.2514, 0.3346, 0.8991], ["C", "2i", 0.2549, 0.7713, 0.1951], ["C", "2i", 0.2671, 0.6298, 0.0239], ["C", "2i", 0.2792, 0.9145, 0.3703], ["C", "2i", 0.2762, 0.2214, 0.7281], ["C", "2i", 0.2916, 0.7711, 0.0829], ["C", "2i", 0.3046, 0.4814, 0.8635], ["C", "2i", 0.3058, 0.9093, 0.2637], ["C", "2i", 0.3162, 0.6217, 0.9265], ["C", "2i", 0.3296, 0.3648, 0.6935], ["C", "2i", 0.3456, 0.4929, 0.7601], ["H", "2i", 0.0206, 0.1148, 0.9617], ["H", "2i", 0.0688, 0.2284, 0.3134], ["H", "2i", 0.0881, 0.539, 0.3731], ["H", "2i", 0.132, 0.5294, 0.1842], ["H", "2i", 0.1992, 0.0948, 0.8584], ["H", "2i", 0.2196, 0.527, 0.0588], ["H", "2i", 0.2573, 0.115, 0.0505], ["H", "2i", 0.2651, 0.122, 0.6755], ["H", "2i", 0.3192, 0.0221, 0.423], ["H", "2i", 0.3683, 1.0118, 0.2326], ["H", "2i", 0.3796, 0.8335, 0.9364], ["H", "2i", 0.3882, 0.6039, 0.7325], ["O", "2i", 0.2164, 0.3249, 0.0003], ["O", "2i", 0.3481, 0.8955, 0.0454], ["O", "2i", 0.3799, 0.748, 0.8833], ["Cl", "2i", 0.3769, 0.3833, 0.5641], ["F", "2i", 0.0831, 0.653, 0.5475], ["F", "2i", 0.0884, 0.8891, 0.5351], ["F", "2i", 0.3491, 0.8274, 0.62]], "relaxed_in": "r²SCAN+rVV10", "before_relaxation": {"source": "a measured one from the Crystallography Open Database", "space_group": "P-1", "cell": {"a": 8.22, "b": 9.382, "c": 12.314, "alpha": 90.15, "beta": 109.2, "gamma": 106.21}, "sites": [["C", "2i", 0.1001, 0.2237, 0.2322], ["C", "2i", 0.1275, 0.2089, 0.1469], ["C", "2i", 0.1463, 0.653, 0.3421], ["C", "2i", 0.16, 0.1878, 0.0398], ["C", "2i", 0.1729, 0.6468, 0.2381], ["C", "2i", 0.1763, 0.7959, 0.5219], ["C", "2i", 0.2, 0.7883, 0.407], ["C", "2i", 0.2442, 0.2177, 0.8362], ["C", "2i", 0.2529, 0.3412, 0.9025], ["C", "2i", 0.2543, 0.775, 0.1963], ["C", "2i", 0.2716, 0.6332, 0.0289], ["C", "2i", 0.2798, 0.9174, 0.3671], ["C", "2i", 0.2864, 0.2342, 0.7376], ["C", "2i", 0.2892, 0.7705, 0.0851], ["C", "2i", 0.3051, 0.4851, 0.8683], ["C", "2i", 0.3064, 0.9101, 0.2624], ["C", "2i", 0.3148, 0.6242, 0.9309], ["C", "2i", 0.339, 0.3741, 0.7041], ["C", "2i", 0.3489, 0.498, 0.7682], ["H", "2i", 0.0515, 0.124, 0.9821], ["H", "2i", 0.0781, 0.2355, 0.3006], ["H", "2i", 0.0923, 0.5661, 0.3687], ["H", "2i", 0.1357, 0.5551, 0.1946], ["H", "2i", 0.2094, 0.1229, 0.859], ["H", "2i", 0.2293, 0.5455, 0.0592], ["H", "2i", 0.2552, 0.141, 0.0527], ["H", "2i", 0.2796, 0.1509, 0.6933], ["H", "2i", 0.3156, 0.0089, 0.4107], ["H", "2i", 0.36, 0.9974, 0.2359], ["H", "2i", 0.3763, 0.8187, 0.9244], ["H", "2i", 0.3853, 0.592, 0.7443], ["O", "2i", 0.2112, 0.33, 0.0012], ["O", "2i", 0.3407, 0.893, 0.0459], ["O", "2i", 0.3721, 0.7459, 0.8854], ["Cl", "2i", 0.3931, 0.3942, 0.5782], ["F", "2i", 0.0815, 0.6705, 0.5459], ["F", "2i", 0.0998, 0.8936, 0.5348], ["F", "2i", 0.3293, 0.8271, 0.6067]]}}, "values": {"formation_energy_eV_per_atom": -0.269, "energy_above_hull_meV_per_atom": 324, "cohesive_energy_eV_per_atom": 5.19, "band_gap_eV": 2.2, "gap_is_direct": false, "least_direct_gap_eV": 2.25, "density_g_per_cm3": 1.61, "volume_Å3_per_atom": 10.33, "magnetic_order": "none", "covalent_groups_of_non_metals_per_formula_unit": {"C19H12ClF3O3": 1}, "dimensions_of_bonding": 0, "is_polar": false, "nearest_neighbours_Å": {"H–O": 1.02, "C–H": 1.07, "C–C": 1.2, "C–O": 1.26, "C–F": 1.34, "C–Cl": 1.74}, "neighbours": {"C1": "1 H at 1.07 Å and 1 C at 1.20 Å", "C2": "2 C at 1.20 and 1.45 Å (179° apart)", "C3, C5, C8, C11, C12, C13, C16 and C19": "1 H at 1.07 to 1.08 Å and 2 C at 1.38 to 1.42 Å (C–C–C 119 to 121°)", "C4": "2 H at 1.10 Å (109° apart), 1 O at 1.43 Å and 1 C at 1.45 Å (O–C–C 107°)", "C6": "3 F (1 at 1.34 and 2 at 1.35 Å) and 1 C at 1.49 Å", "C7, C10 and C15": "3 C at 1.39 to 1.49 Å", "C9, C14 and C17": "1 O at 1.26 to 1.35 Å and 2 C at 1.38 to 1.49 Å", "C18": "2 C at 1.38 and 1.39 Å (121° apart) and 1 Cl at 1.74 Å", "H1, H2, H3, H4, H5, H6, H7, H8, H9, H10 and H12": "1 C at 1.07 to 1.10 Å", "H11": "1 O at 1.02 Å, facing 1 O at 1.56 Å (O–H···O 152°)", "O1": "2 C at 1.35 and 1.43 Å (119° apart)", "O2": "1 C at 1.26 Å", "O3": "1 H at 1.02 Å and 1 C at 1.33 Å", "Cl": "1 C at 1.74 Å", "F1, F2 and F3": "1 C at 1.34 to 1.35 Å"}, "lowest_mixture_of_other_formulas": [{"formula": "C", "share_of_atoms": 0.487}, {"formula": "(H3O)(HF)F", "space_group": "P2_1/c", "share_of_atoms": 0.184, "formation_energy_eV_per_atom": -1.46, "structure_is_from": "the Materials Project"}, {"formula": "(H3O)Cl", "space_group": "R3m", "share_of_atoms": 0.132, "formation_energy_eV_per_atom": -0.969, "structure_is_from": "the Materials Project"}, {"formula": "(H3O)F", "space_group": "Pnma", "share_of_atoms": 0.132, "formation_energy_eV_per_atom": -1.363, "structure_is_from": "the Materials Project"}, {"formula": "CH4", "space_group": "I-43m", "share_of_atoms": 0.066, "formation_energy_eV_per_atom": -0.258, "structure_is_from": "the Materials Project"}], "energy_above_that_mixture_meV_per_atom": 324}, "measured": ["Measured at an unlisted temperature: a = 8.220 Å, b = 9.382 Å, c = 12.314 Å, α = 90.15°, β = 109.20° and γ = 106.21° (Dalal et al., Acta Crystallographica E, 2015; COD 2240911). The relaxed volume is 8.3% smaller. In the measured cell, the relaxed fractional coordinates put every atom but H within 0.19 Å of its measured place, and every H within 0.32 Å. A measured place of H is often rough, above all where it was found with X-rays, which hardly see H and put it too near the atom that it is bonded to. One C atom's 3 nearest F in the measured crystal lie at a mean of 1.30 Å, and in the relaxed one the same atoms lie at a mean of 1.35 Å. One C atom's nearest C in the measured crystal lies at 1.16 Å, and in the relaxed one those two lie 1.20 Å apart. Either the calculation or the measurement may be at fault, since published coordinates are often much less sure than the cell."], "notes_on_the_results": {"notes": ["DFT reaches this structure both by itself and after a learned potential has taken the relaxation's first steps. No distortion of lower symmetry was looked for, except any that an order of spins or orbitals brings, so the crystal may be unstable against one.", "Its volume ends 8% smaller than in the measured structure from which it began. The calculation leaves out thermal and zero-point expansion.", "The strongest bonds, judged by their lengths, form separate C₁₉H₁₂O₃ClF₃ groups, and the shortest contact between those is H–H at 2.29 Å. Between atoms other than H it is F–F at 2.72 Å.", "No moments survive from a start with parallel spins.", "The band gap is indirect, from the zone-boundary point k = (0.5, 0, 0) to Γ. The least direct gap lies at a point near k = (0.33, 0, −0.23). Here k is in the reciprocal axes of the conventional cell."]}, "run_times": {"relaxation_and_ground_state": ["The learned potential PET-MAD, first guess at the structure, which DFT may not use (76 atoms): 72 s on 4 vCPUs (AMD EPYC).", "r²SCAN+rVV10 single point, 2 runs (76 atoms, 12 k-points, spin-polarised): 18 to 20 s each on 16 vCPUs (Intel Xeon).", "r²SCAN+rVV10 relaxation, 5 runs (76 atoms): from 6 s (12 k-points, 2 steps) to 84 s (12 k-points, 16 steps) on 16 vCPUs, summing to 3.1 min.", "r²SCAN+rVV10 single point with band energies, 3 runs (76 atoms, 12 k-points): from 14 s (bands at 15 k-points) to 56 s (bands at 69 k-points) on 16 vCPUs (Intel Xeon), summing to 96 s.", "Together these used 91 vCPU-minutes."]}}